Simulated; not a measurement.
{"material": "Sr₀.₅Pb₀.₅SnO₃/Sr₀.₅Pb₀.₅Zr₀.₇₅Ti₀.₂₅O₃ on KTaO₃(001)", "family": "junctions of perovskite oxides", "design": {"substrate": "KTaO3", "face": "001", "first": "Sr0.5Pb0.5SnO3", "second": "Sr0.5Pb0.5Zr0.75Ti0.25O3"}, "junction": "Sr₀.₅Pb₀.₅SnO₃/Sr₀.₅Pb₀.₅Zr₀.₇₅Ti₀.₂₅O₃ on KTaO₃(001)", "structure": "perovskite", "substrate": "KTaO₃", "face": "(001)", "method": {"program": "dft", "version": "0.2.0 for most permittivities and relaxations of superlattices", "settings": "PAW at 520 eV. Each layer is relaxed in r²SCAN as a strained bulk crystal. Its band edges are those of a dielectric-dependent hybrid, which is PBE0 with its share of exact exchange set once to the inverse of the layer's electronic permittivity in r²SCAN. r²SCAN adds the shifts from a finer k-mesh and from spin–orbit coupling. The potentials at the atoms of an r²SCAN superlattice line up the two layers, whose middles are held while the interfaces relax, and the barriers are the mean of its two interfaces'."}, "check_against_measurements": {"summary": "The barrier for holes was compared with five measured junctions (Schafranek et al., 2011; Treske et al., 2015; Baniecki et al., 2017; Kim et al., 2019; Hoffmann et al., 2026), which are too few for a verdict. Two of the five are photoemission values that their authors think 0.3 and 0.4 eV too small, and two more junctions were left out since laboratories disagree. Its mean error was 0.58 eV in a value, more than the measured values' mean size of 0.34 eV, and 0.43 eV in a change between two junctions, which beats predicting no change (0.73 eV) only through one of the five. Two barriers calculated as 1.1 eV were measured as 0.16 and 0.30 eV, and one calculated as −0.54 eV as 0.15 eV. HSE06, which hadn't been chosen beforehand, did better on the same five, with 0.37 eV in a value and 0.16 eV in a change. The barrier for electrons did worse than predicting no change, with a mean error of 1.2 eV on six junctions, whose values were derived from valence offsets and gaps, or from tunnelling fits that their authors call underestimates (Kim et al., 2017 and 2019; Cho et al., 2021). Alloys and the gaps are unchecked.", "properties": {"barrier for holes": {"bar": "missed, with too few cases, an error in a change of 0.43 eV, against a bar of 0.35 and 0.73 for predicting no change, and an error in a value of 0.58 eV, against a bar of 0.17", "least_change_taken_as_resolved": "0.75 eV"}}, "failed": {"barrier for electrons": "an error in a change of 0.83 eV, against a bar of 0.13 and 0.27 for predicting no change"}}, "warnings": "An alloy is one small ordered cell, the interfaces are undoped, and the atoms don't vibrate. Whether a layer could be grown, or would relax its strain, separate or take another structure, is untested. Each bulk layer keeps a centre of inversion, so a ferroelectric is calculated unpolarised. The superlattice's free planes can polarise. In five junctions with a titanate, barring their moves in the plane changed the r²SCAN line-up by up to 0.05 eV. Relaxed in the DFT code's r²SCAN, eleven alloys' lattice constants lay from 0.1% below to 0.8% above the interpolated ones, so an alloy's strains can be out by that much. Two B cations in equal amounts are in rock-salt order, whose gap may be far from a random alloy's. The layers share an AO plane at one interface and a BO₂ plane at the other, and the barriers are the mean of the two. Those planes leave no charge even where the cations' valences differ, so any electron gas is left out.", "definitions": "The barrier for electrons is the second layer's conduction edge less the first's, and that for holes is the first's valence edge less the second's. Of the four methods, the last is the result, and the only one that the check against measurements speaks of. The substrate only sets the lattice in the plane. Strain is positive under tension, against a lattice that in an alloy is interpolated linearly between calculated ones.", "barriers_from_the_first_layer_into_the_second_eV": {"r²SCAN": {"electrons": 0.277, "holes": -0.081}, "HSE06": {"electrons": 0.549, "holes": -0.163}, "dielectric-dependent hybrid": {"electrons": 0.458, "holes": -0.27}, "that hybrid with spin–orbit coupling": {"electrons": 0.456, "holes": -0.267}}, "calculated_alignment": "staggered (type II)", "layers": [{"material": "Sr₀.₅Pb₀.₅SnO₃", "is_an_ordered_model_of_an_alloy": true, "strains_along_the_cell_vectors_in_the_plane_percent": [-1.71, -1.71], "principal_strains_in_the_plane_percent": [-1.71, -1.71], "strain_along_the_growth_percent": 1.72, "mean_bonds_A": {"Sn–O": 2.054}, "mean_B_O_B_angles_degrees": {"in the plane": 156.8, "across the plane": 162.4}, "electronic_permittivity_r2scan": 4.71, "share_of_exact_exchange": 0.212, "orbitals_of_the_edges_r2scan": {"valence": {"O 2s": 0.009, "O 2p": 0.683, "Sn 5p": 0.017, "Pb 6s": 0.29}, "conduction": {"O 2s": 0.151, "O 2p": 0.251, "Sn 5s": 0.536, "Sr 5s": 0.016, "Pb 6s": 0.042}}, "gap_eV": {"r²SCAN": 2.336, "HSE06": 2.986, "dielectric-dependent hybrid": 3.392, "that hybrid with spin–orbit coupling": 3.373}, "structure_before_relaxing_A": {"symbols": ["O", "O", "O", "O", "O", "O", "O", "O", "O", "O", "O", "O", "Sn", "Sn", "Sn", "Sn", "Sr", "Pb", "Sr", "Pb"], "cell": [[5.643, 0.0, 0.0], [0.0, 5.643, 0.0], [0.0, 0.0, 8.203308]], "positions": [[1.269675, 1.551825, -0.205083], [4.091175, 1.269675, 0.205083], [1.551825, 4.373325, -0.205083], [4.373325, 4.091175, 0.205083], [0.28215, 0.0, 2.050827], [2.53935, 2.8215, 2.050827], [1.269675, 1.551825, 4.306737], [4.091175, 1.269675, 3.896571], [1.551825, 4.373325, 4.306737], [4.373325, 4.091175, 3.896571], [-0.28215, 0.0, 6.152481], [3.10365, 2.8215, 6.152481], [0.0, 0.0, 0.0], [2.8215, 2.8215, 0.0], [0.0, 0.0, 4.101654], [2.8215, 2.8215, 4.101654], [2.8215, 0.0, 2.050827], [0.0, 2.8215, 2.050827], [2.8215, 0.0, 6.152481], [0.0, 2.8215, 6.152481]]}, "structure_after_relaxing_A": {"symbols": ["O", "O", "O", "O", "O", "O", "O", "O", "O", "O", "O", "O", "Sn", "Sn", "Sn", "Sn", "Sr", "Pb", "Sr", "Pb"], "cell": [[5.643, 0.0, 0.0], [0.0, 5.643, 0.0], [0.0, 0.0, 8.25855]], "positions": [[1.197929, 1.622933, 7.978097], [3.973208, 1.155487, 0.185172], [1.669792, 4.487513, 8.073378], [4.445071, 4.020067, 0.280453], [0.306639, 0.077676, 2.064638], [2.500229, 2.831061, 2.064638], [1.197929, 1.622933, 4.409728], [3.973208, 1.155487, 3.944103], [1.669792, 4.487513, 4.314447], [4.445071, 4.020067, 3.848822], [5.336361, -0.077676, 6.193913], [3.142771, 2.811939, 6.193913], [0.0, -0.0, -0.0], [2.8215, 2.8215, 0.0], [0.0, -0.0, 4.129275], [2.8215, 2.8215, 4.129275], [2.85455, -0.130983, 2.064638], [0.011729, 2.715049, 2.064638], [2.78845, 0.130983, 6.193913], [-0.011729, 2.927951, 6.193913]]}}, {"material": "Sr₀.₅Pb₀.₅Zr₀.₇₅Ti₀.₂₅O₃", "is_an_ordered_model_of_an_alloy": true, "strains_along_the_cell_vectors_in_the_plane_percent": [-2.0, -2.0], "principal_strains_in_the_plane_percent": [-2.0, -2.0], "strain_along_the_growth_percent": 2.17, "mean_bonds_A": {"Zr–O": 2.084, "Ti–O": 1.975}, "mean_B_O_B_angles_degrees": {"in the plane": 157.8, "across the plane": 166.5}, "electronic_permittivity_r2scan": 5.37, "share_of_exact_exchange": 0.186, "orbitals_of_the_edges_r2scan": {"valence": {"O 2p": 0.757, "Pb 6s": 0.234}, "conduction": {"O 2p": 0.014, "Zr 4d": 0.263, "Ti 3d": 0.71, "Pb 6p": 0.008}}, "gap_eV": {"r²SCAN": 2.532, "HSE06": 3.372, "dielectric-dependent hybrid": 3.58, "that hybrid with spin–orbit coupling": 3.562}, "structure_before_relaxing_A": {"symbols": ["O", "O", "O", "O", "O", "O", "O", "O", "O", "O", "O", "O", "Zr", "Zr", "Zr", "Ti", "Sr", "Pb", "Sr", "Pb"], "cell": [[5.643, 0.0, 0.0], [0.0, 5.643, 0.0], [0.0, 0.0, 8.242167]], "positions": [[1.269675, 1.551825, -0.206055], [4.091175, 1.269675, 0.206055], [1.551825, 4.373325, -0.206055], [4.373325, 4.091175, 0.206055], [0.282149, 0.0, 2.060542], [2.539351, 2.8215, 2.060542], [1.551825, 1.269675, 4.327139], [4.373325, 1.551825, 3.915028], [1.269675, 4.091175, 4.327139], [4.091175, 4.373325, 3.915028], [-0.282149, 0.0, 6.181625], [3.103649, 2.8215, 6.181625], [0.0, 0.0, 0.0], [2.8215, 2.8215, 0.0], [0.0, 0.0, 4.121083], [2.8215, 2.8215, 4.121083], [2.8215, 0.0, 2.060542], [0.0, 2.8215, 2.060542], [2.8215, 0.0, 6.181625], [0.0, 2.8215, 6.181625]]}, "structure_after_relaxing_A": {"symbols": ["O", "O", "O", "O", "O", "O", "O", "O", "O", "O", "O", "O", "Zr", "Zr", "Zr", "Ti", "Sr", "Pb", "Sr", "Pb"], "cell": [[5.643, 0.0, 0.0], [0.0, 5.643, 0.0], [-0.052752, -0.032641, 8.319728]], "positions": [[0.994153, 1.744022, 8.306741], [3.864519, 1.046058, 0.189426], [1.725729, 4.564302, 8.130302], [4.596095, 3.866337, 0.012987], [0.168009, -0.180351, 2.085365], [2.610565, 2.953401, 2.13832], [1.600373, 1.270276, 4.17359], [4.269569, 1.554244, 3.94515], [1.320679, 4.056115, 4.374577], [3.989875, 4.340083, 4.146138], [5.422239, 0.147711, 6.234363], [2.979683, 2.656959, 6.181408], [0.0, 0.0, 0.0], [2.8215, 2.8215, 0.0], [-0.026376, -0.01632, 4.159864], [2.795124, 2.80518, 4.159864], [2.795868, -0.019036, 2.18396], [0.072041, 2.859166, 2.102532], [2.79438, -0.013605, 6.135768], [-0.124793, 2.751193, 6.217196]]}}], "superlattice": {"thicknesses_A": {"Sr₀.₅Pb₀.₅SnO₃": 22.7, "Sr₀.₅Pb₀.₅Zr₀.₇₅Ti₀.₂₅O₃": 27.0}, "atoms_held": [1, 3, 6, 8, 11, 14, 17, 20, 23, 26, 29, 31, 34, 36, 39, 42, 45, 48, 51, 53, 56, 59, 63, 66, 70, 73, 76, 79, 82, 85, 89, 92, 95, 98, 102, 105, 108, 111, 115, 118], "structure_before_relaxing_A": {"symbols": ["O", "O", "O", "O", "O", "O", "O", "O", "O", "O", "O", "O", "O", "O", "O", "O", "O", "O", "O", "O", "O", "O", "O", "O", "O", "O", "O", "O", "O", "O", "O", "O", "O", "Sn", "Sn", "Sn", "Sn", "Sn", "Sn", "Sn", "Sn", "Sn", "Sn", "Sn", "Sr", "Sr", "Sr", "Pb", "Pb", "Pb", "Sr", "Sr", "Pb", "Pb", "Pb", "O", "O", "O", "O", "O", "O", "O", "O", "O", "O", "O", "O", "O", "O", "O", "O", "O", "O", "O", "O", "O", "O", "O", "O", "O", "O", "O", "O", "O", "O", "O", "O", "O", "O", "O", "O", "O", "O", "O", "Zr", "Zr", "Zr", "Zr", "Zr", "Zr", "Zr", "Zr", "Zr", "Zr", "Ti", "Ti", "Ti", "Sr", "Sr", "Sr", "Pb", "Pb", "Pb", "Sr", "Sr", "Sr", "Sr", "Pb", "Pb", "Pb"], "cell": [[5.643, 0.0, 0.0], [0.0, 5.643, 0.0], [-0.171444, -0.106083, 49.750128]], "positions": [[1.026485, 1.51685, 49.469675], [1.197929, 1.622933, 7.978097], [1.197929, 1.622933, 16.236647], [3.973208, 1.155487, 8.443722], [3.973208, 1.155487, 16.702272], [1.498348, 4.38143, 49.564956], [1.669792, 4.487513, 8.073378], [1.669792, 4.487513, 16.331928], [4.445071, 4.020067, 8.539003], [4.445071, 4.020067, 16.797553], [0.306639, 0.077676, 2.064638], [0.306639, 0.077676, 10.323188], [0.306639, 0.077676, 18.581738], [2.500229, 2.831061, 2.064638], [2.500229, 2.831061, 10.323188], [2.500229, 2.831061, 18.581738], [1.197929, 1.622933, 4.409728], [1.197929, 1.622933, 12.668278], [1.197929, 1.622933, 20.926828], [3.973208, 1.155487, 3.944103], [3.973208, 1.155487, 12.202653], [3.973208, 1.155487, 20.461203], [1.669792, 4.487513, 4.314447], [1.669792, 4.487513, 12.572997], [1.669792, 4.487513, 20.831547], [4.445071, 4.020067, 3.848822], [4.445071, 4.020067, 12.107372], [4.445071, 4.020067, 20.365922], [5.336361, 5.565324, 6.193913], [5.336361, 5.565324, 14.452463], [3.142771, 2.811939, 6.193913], [3.142771, 2.811939, 14.452463], [3.142771, 2.811939, 22.711013], [-0.0, -0.0, -0.0], [-0.0, -0.0, 8.25855], [-0.0, -0.0, 16.5171], [2.8215, 2.8215, 8.25855], [2.8215, 2.8215, 16.5171], [-0.0, -0.0, 4.129275], [-0.0, -0.0, 12.387825], [-0.0, -0.0, 20.646375], [2.8215, 2.8215, 4.129275], [2.8215, 2.8215, 12.387825], [2.8215, 2.8215, 20.646375], [2.85455, 5.512017, 2.064638], [2.85455, 5.512017, 10.323188], [2.85455, 5.512017, 18.581738], [0.011729, 2.715049, 2.064638], [0.011729, 2.715049, 10.323188], [0.011729, 2.715049, 18.581738], [2.78845, 0.130983, 6.193913], [2.78845, 0.130983, 14.452463], [-0.011729, 2.927951, 6.193913], [-0.011729, 2.927951, 14.452463], [-0.011729, 2.927951, 22.711013], [1.033717, 1.768503, 24.777958], [0.980965, 1.735862, 33.097686], [0.928213, 1.703221, 41.417414], [3.851331, 1.037898, 24.980371], [3.798579, 1.005257, 33.300099], [3.745827, 0.972616, 41.619827], [3.864519, 1.046058, 0.189426], [1.765293, 4.588783, 24.601519], [1.712541, 4.556142, 32.921247], [1.659789, 4.523501, 41.240975], [4.582907, 3.858177, 24.803932], [4.530155, 3.825536, 33.12366], [4.477403, 3.792895, 41.443388], [4.596095, 3.866337, 0.012987], [0.154821, 5.454489, 26.87631], [0.102069, 5.421848, 35.196038], [0.049317, 5.389207, 43.515766], [2.597377, 2.945241, 26.929265], [2.544625, 2.9126, 35.248993], [2.491873, 2.879959, 43.568721], [1.587185, 1.262116, 28.964535], [1.534433, 1.229475, 37.284263], [1.481681, 1.196834, 45.603991], [4.256381, 1.546084, 28.736095], [4.203629, 1.513443, 37.055823], [4.150877, 1.480802, 45.375551], [1.307491, 4.047955, 29.165522], [1.254739, 4.015314, 37.48525], [1.201987, 3.982673, 45.804978], [3.976687, 4.331923, 28.937083], [3.923935, 4.299282, 37.256811], [3.871183, 4.266641, 45.576539], [5.461803, 0.172192, 22.70558], [5.409051, 0.139551, 31.025308], [5.356299, 0.10691, 39.345036], [5.303547, 0.074269, 47.664764], [2.966495, 2.648799, 30.972353], [2.913743, 2.616158, 39.292081], [2.860991, 2.583517, 47.611809], [-0.013188, -0.00816, 24.790945], [-0.06594, -0.040801, 33.110673], [-0.118692, -0.073442, 41.430401], [2.808312, 2.81334, 24.790945], [2.75556, 2.780699, 33.110673], [2.702808, 2.748058, 41.430401], [2.8215, 2.8215, 0.0], [-0.039564, -0.02448, 28.950809], [-0.092316, -0.057121, 37.270537], [-0.145068, -0.089762, 45.590265], [2.781936, 2.79702, 28.950809], [2.729184, 2.764379, 37.270537], [2.676432, 2.731738, 45.590265], [2.78268, -0.027196, 26.974905], [2.729928, -0.059837, 35.294633], [2.677176, -0.092478, 43.614361], [0.058853, 2.851006, 26.893477], [0.006101, 2.818365, 35.213205], [-0.046651, 2.785724, 43.532933], [2.833944, 0.010876, 22.606985], [2.781192, -0.021765, 30.926713], [2.72844, -0.054406, 39.246441], [2.675688, -0.087047, 47.566169], [5.505019, 2.743033, 31.008141], [5.452267, 2.710392, 39.327869], [5.399515, 2.677751, 47.647597]]}, "structure_after_relaxing_A": {"symbols": ["O", "O", "O", "O", "O", "O", "O", "O", "O", "O", "O", "O", "O", "O", "O", "O", "O", "O", "O", "O", "O", "O", "O", "O", "O", "O", "O", "O", "O", "O", "O", "O", "O", "Sn", "Sn", "Sn", "Sn", "Sn", "Sn", "Sn", "Sn", "Sn", "Sn", "Sn", "Sr", "Sr", "Sr", "Pb", "Pb", "Pb", "Sr", "Sr", "Pb", "Pb", "Pb", "O", "O", "O", "O", "O", "O", "O", "O", "O", "O", "O", "O", "O", "O", "O", "O", "O", "O", "O", "O", "O", "O", "O", "O", "O", "O", "O", "O", "O", "O", "O", "O", "O", "O", "O", "O", "O", "O", "O", "Zr", "Zr", "Zr", "Zr", "Zr", "Zr", "Zr", "Zr", "Zr", "Zr", "Ti", "Ti", "Ti", "Sr", "Sr", "Sr", "Pb", "Pb", "Pb", "Sr", "Sr", "Sr", "Sr", "Pb", "Pb", "Pb"], "cell": [[5.643, 0.0, 0.0], [0.0, 5.643, 0.0], [-0.171444, -0.106083, 49.750128]], "positions": [[0.966769, 1.552462, 49.510684], [1.197929, 1.622933, 7.978097], [1.195109, 1.622259, 16.235471], [3.973208, 1.155487, 8.443722], [3.970346, 1.154455, 16.698216], [1.539731, 4.419693, 49.565689], [1.669792, 4.487513, 8.073378], [1.666886, 4.486727, 16.327293], [4.445071, 4.020067, 8.539003], [4.442141, 4.019304, 16.792731], [0.29042, 0.091545, 2.063204], [0.306639, 0.077676, 10.323188], [0.300862, 0.074828, 18.571403], [2.556637, 2.824084, 2.06377], [2.500229, 2.831061, 10.323188], [2.496051, 2.830211, 18.575183], [1.192903, 1.631755, 4.390683], [1.197929, 1.622933, 12.668278], [1.191525, 1.61744, 20.912428], [3.972848, 1.147511, 3.954196], [3.973208, 1.155487, 12.202653], [3.966952, 1.153782, 20.451884], [1.680847, 4.495675, 4.299022], [1.669792, 4.487513, 12.572997], [1.662897, 4.485598, 20.815995], [4.458348, 4.014682, 3.852937], [4.445071, 4.020067, 12.107372], [4.435518, 4.018188, 20.369587], [5.344039, 5.564518, 6.194879], [5.336361, 5.565324, 14.452463], [3.139895, 2.813714, 6.192739], [3.142771, 2.811939, 14.452463], [3.087019, 2.79801, 22.709417], [0.020721, -0.012286, -0.013319], [0.0, 0.0, 8.25855], [-0.003183, -0.000953, 16.511599], [2.8215, 2.8215, 8.25855], [2.818757, 2.820744, 16.514259], [0.003091, -0.002772, 4.131221], [0.0, 0.0, 12.387825], [-0.005919, -0.003047, 20.627686], [2.830155, 2.822079, 4.126159], [2.8215, 2.8215, 12.387825], [2.811892, 2.818022, 20.640789], [2.866247, 5.513289, 2.064125], [2.85455, 5.512017, 10.323188], [2.848526, 5.510367, 18.573896], [0.05123, 2.698393, 2.056457], [0.011729, 2.715049, 10.323188], [0.006642, 2.714104, 18.578153], [2.79118, 0.129237, 6.192591], [2.78845, 0.130983, 14.452463], [-0.011111, 2.92563, 6.189547], [-0.011729, 2.927951, 14.452463], [-0.042141, 2.914353, 22.709013], [1.063847, 1.750986, 24.650542], [0.980965, 1.735862, 33.097686], [0.921224, 1.709176, 41.39668], [3.85634, 1.064569, 24.972242], [3.798579, 1.005257, 33.300099], [3.740069, 0.971459, 41.606686], [3.957645, 1.085659, 0.103593], [1.753587, 4.599616, 24.663079], [1.712541, 4.556142, 32.921247], [1.656096, 4.524852, 41.253427], [4.563146, 3.891466, 25.004207], [4.530155, 3.825536, 33.12366], [4.468859, 3.801266, 41.456487], [4.523064, 3.965411, 0.157801], [0.192804, 5.640338, 26.880394], [0.102069, 5.421848, 35.196038], [0.055091, 5.414302, 43.523947], [2.570102, 2.865821, 26.951462], [2.544625, 2.9126, 35.248993], [2.470314, 2.824719, 43.564544], [1.6039, 1.261672, 29.034374], [1.534433, 1.229475, 37.284263], [1.477842, 1.177351, 45.674829], [4.27628, 1.56192, 28.762943], [4.203629, 1.513443, 37.055823], [4.14852, 1.487334, 45.422415], [1.322333, 4.056578, 29.147925], [1.254739, 4.015314, 37.48525], [1.148852, 3.937731, 45.7608], [3.991763, 4.333177, 28.89075], [3.923935, 4.299282, 37.256811], [3.834097, 4.283461, 45.493785], [5.36781, -0.051326, 22.689598], [5.399247, 0.137125, 31.026548], [5.356299, 0.10691, 39.345036], [5.268309, -0.177674, 47.670098], [2.981586, 2.678801, 30.978163], [2.913743, 2.616158, 39.292081], [2.882455, 2.705495, 47.583664], [-0.029845, 0.006387, 24.785798], [-0.06594, -0.040801, 33.110673], [-0.121338, -0.065973, 41.433008], [2.809479, 2.845643, 24.839118], [2.75556, 2.780699, 33.110673], [2.700022, 2.746984, 41.42448], [2.832925, 2.797104, -0.056142], [-0.032778, -0.038717, 28.948005], [-0.092316, -0.057121, 37.270537], [-0.150621, -0.064924, 45.604232], [2.778627, 2.778738, 28.965788], [2.729184, 2.764379, 37.270537], [2.685244, 2.759218, 45.581743], [2.788409, -0.024994, 26.972936], [2.729928, -0.059837, 35.294633], [2.666843, -0.070007, 43.604089], [0.036477, 2.777951, 26.932762], [0.006101, 2.818365, 35.213205], [-0.044205, 2.808031, 43.536349], [2.783891, 0.127804, 22.680691], [2.791806, -0.035495, 30.933148], [2.72844, -0.054406, 39.246441], [2.666032, -0.08252, 47.593574], [5.509304, 2.730721, 31.01183], [5.452267, 2.710392, 39.327869], [5.443644, 2.791995, 47.609714]]}}, "run_times": ["r²SCAN relaxation of a strained layer in the DFT code, 4 runs (20 atoms): 51 to 169 s each on 16 vCPUs (AMD EPYC, Intel Xeon).", "r²SCAN bands and permittivity of a strained layer in the DFT code, 2 runs (20 atoms): 98 to 161 s each on 16 vCPUs (AMD EPYC).", "r²SCAN, HSE06, dielectric-dependent hybrid and spin–orbit levels of a strained layer in the DFT code, 2 runs (20 atoms): 199 to 234 s each on 16 vCPUs (Intel Xeon).", "r²SCAN relaxation of the superlattice (120 atoms): 760 s on 16 vCPUs (Intel Xeon)."]}